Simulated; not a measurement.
{"formula": "NiPd3Cu4", "space_group": "P4/mmm", "property": "optical response and colour of a metal", "method": {"name": "r²SCAN", "program": "dft", "known_error": "In our tests on 21 metals, its reflectance near 633 nm missed the measured one by 4 percentage points in the median, but by 19 to 28 in copper, TiN and AuAl₂, and in an earlier test by 38 in VN."}, "notes": ["The spectrum is that of independent particles, without local fields or spin–orbit coupling. The free electrons' damping isn't calculated, but taken as 0.1 eV. The transitions between bands are smeared by 0.1 eV, and their lifetimes, which would smooth peaks and dips, are left out.", "A reflectance is a flat surface's at normal incidence, and the colour is that of its mirror reflection in daylight. They and ε are means over polarisations. The film is free-standing and has that mean ε, and the sunlight is AM1.5G. The sphere is far smaller than the wavelength, and a value for a range is a mean over photon energy.", "r²SCAN puts the filled d bands of Cu too high, so any transitions from them begin too low, in a true metal by some tenths of an eV. These are the figures of the magnetic order that is given, and can change much with that order. The plasma energy and colour can be far off if the moments are false.", "The lowest plasmon is taken as the first energy at which ε₁ rises through zero with an ε₂ under 2, or under 5 if that zero is sharp.", "The remaining notes are on the crystal's structure and ground state.", "r²SCAN can give a metal moments that are too large, or that the real one lacks, and can choose the wrong order."], "caution": "The crystal's structure or ground state is in some doubt; see the notes after the results.", "values": {"unscreened_plasma_energy_of_free_electrons_eV": 5.13, "least_unscreened_plasma_energy_over_polarisations_eV": 5.01, "polarisation_of_plasmon_and_onset": "none, as they are those of the mean ε", "lowest_plasmon_eV": null, "interband_onset_eV": null, "reflectance_percent": {"450 nm": 58, "550 nm": 62, "633 nm": 65, "650 nm": 66}, "permittivity_at_633_nm": {"ε1": -10, "ε2": 19}, "interband_ε2": {"0.5 eV": 42, "0.75 eV": 35, "1 eV": 38, "1.25 eV": 32, "1.5 eV": 29, "2 eV": 18, "3 eV": 10, "5 eV": 5.7}, "plasmonic_quality_−ε1/ε2_at_633_nm": 0.53, "colour_CIELAB": {"L*": 83, "a*": 1, "b*": 4, "C*": 4}, "sunlight_absorbed_by_an_opaque_piece_percent": 34, "daylight_through_a_10_nm_film_percent": 25, "width_of_hyperbolic_range_eV": 0.0, "absorption_of_a_small_sphere_in_water_um2_per_um3": {"400 to 700 nm": 19, "700 to 1350 nm": 4.4}, "mean_interband_ε2_from_800_to_2500_nm": 35}, "structure": {"cell": {"a": 2.938, "c": 11.748}, "sites": [["Ni", "1a", 0, 0, 0], ["Pd", "1b", 0, 0, 0.5], ["Pd", "2g", 0, 0, 0.2392], ["Cu", "2h", 0.5, 0.5, 0.1093], ["Cu", "2h", 0.5, 0.5, 0.3702]], "relaxed_in": "r²SCAN", "starting_structure": "a calculated one from the Alexandria database"}, "ground_state": {"method": "r²SCAN", "program": "dft", "energy_above_hull_meV_per_atom": 44, "magnetic_order": "ferromagnetic", "kind_of_order_is_decided_in_this_method": false}, "notes_on_the_results": {"notes": ["The free electrons' plasma energy is 5.13 eV (5.2 across c and 5.0 along c). The mean ε₁ first rises through zero at 7.36 eV, but with an ε₂ of 2.4 that is too damped to count as a plasmon. With such a loss a zero counts only if its width is under a fifth of its energy, and this one's width is 3.43 eV. The mean ε has no plasmon up to 24 eV.", "The mean ε₂ of the transitions between bands is already over 1 at 0.3 eV, the lowest energy that is looked at, so no onset is given.", "At 633 nm, depending on the polarisation, it reflects 64% across c and 67% along c, a contrast of 3 points.", "The absorption of a small sphere of it in water has no strong, clear peak between 0.5 and 5 eV, but rises to 72 μm² per μm³ by 5 eV. The sphere's plasmon needs ε₁ near −3.5 and a small ε₂.", "The remaining notes are on the crystal's structure and ground state.", "The magnetic order is undecided, since the lowest states are too close to rank with confidence."]}, "run_times": {"this_property": ["r²SCAN single point with independent-particle optics (8 atoms, 1,152 k-points, 129 bands, k·p interpolation between the k-points, spin-polarised): 4.7 min on 4 vCPUs (AMD EPYC)."]}}